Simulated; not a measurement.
{"formula": "LaAu8Ga4", "space_group": "I4/mmm", "property": "orbital make-up of the electronic states", "method": {"name": "r²SCAN, with Löwdin's projections of the states", "program": "our DFT code", "known_error": "In our tests on 61 crystals, our DFT code and VASP agreed within 0.05 eV on a centre and 1 point on a share nine times in ten, but another choice of orbitals often changes a share by 10 to 60% of itself, and typically moves a centre by 0.1 eV, or by 0.3 for an early metal's d and 0.7 for a metal's p."}, "notes": ["Our DFT code projects the states on free atoms' orbitals, made orthogonal by Löwdin's method, and our own script averages over energy, so counts and shares are approximate.", "A shell's centre is the mean energy of the middle 80% of its filled states, over all its element's atoms, and its marks are the means around their 10% and 90% points. Its count includes its share of the bonds, so a formally empty shell has one too.", "Energies are from the Fermi level, and states are counted down to −12 eV, or −17 for La 5d, Ga 4s and Ga 4p. A shell may have gaps between its marks, so its centre is a mean and needn't be a level. Weight in a distant band can pull a mark far out, and the centre too.", "Densities of states are of both spins, and are converged to about 5%, except beside narrow peaks and in dips. Those at the Fermi level are averaged over about 0.1 eV, so beside a steep edge they take in its tail.", "The rest of the states lies in shells that aren't named, such as most elements' outer s, or in no orbital, as between the atoms. Most metals' empty p shells aren't projected on, so their neighbours' counts and shares take in part of that weight.", "The d shell of La is wide enough to take in part of the neighbours' states, so its weight in the filled states and at the Fermi level can be too high.", "The f shell of La is empty in the free atom, so its count is mixed in from other states, and its weight in the filled states and at the Fermi level depends much on the projection.", "These states are calculated without spin–orbit coupling, which would split Au 5d."], "structure": {"cell": {"a": 9.346, "c": 5.419}, "sites": [["La", "2a", 0, 0, 0], ["Au", "8i", 0.3389, 0, 0], ["Au", "8j", 0.2831, 0.5, 0], ["Ga", "8f", 0.25, 0.25, 0.25]], "relaxed_in": "r²SCAN", "starting_structure": "a calculated one from the Alexandria database"}, "values": {"filled_shells": {"La 5d": {"electrons_per_atom": 2.2, "centre_eV": -3.14, "lower_mark_eV": -7.3, "upper_mark_eV": -0.3}, "La 4f": {"electrons_per_atom": 0.2, "centre_eV": -2.77, "lower_mark_eV": -5.9, "upper_mark_eV": -0.3}, "Au 5d": {"electrons_per_atom": 9.6, "centre_eV": -4.83, "lower_mark_eV": -6.4, "upper_mark_eV": -3.1}, "Ga 4s": {"electrons_per_atom": 1.2, "centre_eV": -7.23, "lower_mark_eV": -10.3, "upper_mark_eV": -1.3}, "Ga 4p": {"electrons_per_atom": 2.5, "centre_eV": -4.35, "lower_mark_eV": -8.3, "upper_mark_eV": -0.7}}, "states_at_the_fermi_level_per_eV_per_atom": 0.34, "mean_states_per_eV_per_atom_in_ranges_from_the_fermi_level": {"−1.5 to 0 eV": 0.35, "−0.3 to 0 eV": 0.35, "0 to 0.3 eV": 0.3, "0 to 1.5 eV": 0.32}, "shares_at_the_fermi_level_percent": {"Ga 4p": 28, "Au 5d": 18, "La 5d": 16, "Ga 4s": 10, "La 4f": 2, "the rest": 26}, "states_at_the_fermi_level_per_eV_per_atom_of_its_element": {"La 5d": 0.71, "La 4f": 0.073, "Au 5d": 0.1, "Ga 4s": 0.11, "Ga 4p": 0.3}}, "ground_state": {"method": "r²SCAN", "program": "our DFT code", "energy_above_hull_meV_per_atom": 60, "magnetic_order": "none"}, "notes_on_the_results": {"notes": ["Within 1.5 eV of the Fermi level the density of states, per eV and atom and averaged over about 0.1 eV, is highest (0.47) at +1.45 eV. Within 1.5 eV of the Fermi level it is lowest (0.24) at +0.40 eV."]}, "run_times": {"this_property": ["Our DFT code, r²SCAN single point with density of states (13 atoms, 8×8×8 k-mesh, 14×14×14 k-mesh for the density of states): 42 s on 16 vCPUs (AMD EPYC)."]}}